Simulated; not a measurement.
{"formula": "Y12Co5Bi", "space_group": "Immm", "property": "orbital make-up of the electronic states", "method": {"name": "r²SCAN, with Löwdin's projections of the states", "program": "our DFT code", "known_error": "In our tests on 61 crystals, our DFT code and VASP agreed within 0.05 eV on a centre and 1 point on a share nine times in ten, but another choice of orbitals often changes a share by 10 to 60% of itself, and typically moves a centre by 0.1 eV, or by 0.3 for an early metal's d and 0.7 for a metal's p."}, "notes": ["Our DFT code projects the states on free atoms' orbitals, made orthogonal by Löwdin's method, and our own script averages over energy, so counts and shares are approximate.", "A shell's centre is the mean energy of the middle 80% of its filled states, over all its element's atoms, and its marks are the means around their 10% and 90% points. Its count includes its share of the bonds, so a formally empty shell has one too.", "Energies are from the Fermi level, and states are counted down to −12 eV, or −17 for Y 4d, Bi 6s and Bi 6p. A shell may have gaps between its marks, so its centre is a mean and needn't be a level. Weight in a distant band can pull a mark far out, and the centre too.", "Densities of states are of both spins, and are converged to about 5%, except beside narrow peaks and in dips. Those at the Fermi level are averaged over about 0.1 eV, so beside a steep edge they take in its tail.", "The rest of the states lies in shells that aren't named, such as most elements' outer s, or in no orbital, as between the atoms. Most metals' empty p shells aren't projected on, so their neighbours' counts and shares take in part of that weight.", "The d shell of Y is wide enough to take in part of the neighbours' states, so its weight in the filled states and at the Fermi level can be too high.", "These states are calculated without spin–orbit coupling, which would split Bi 6p.", "The remaining notes are on the crystal's structure and ground state.", "r²SCAN can give a metal moments that are too large, or that the real one lacks, and can choose the wrong order."], "caution": "The crystal's structure or ground state is in some doubt; see the notes after the results.", "values": {"filled_shells": {"Y 4d": {"electrons_per_atom": 2.1, "centre_eV": -1.53, "lower_mark_eV": -3.2, "upper_mark_eV": -0.4}, "Co 3d": {"electrons_per_atom": 7.9, "centre_eV": -1.89, "lower_mark_eV": -3.0, "upper_mark_eV": -0.8}, "Bi 6s": {"electrons_per_atom": 1.6, "centre_eV": -11.35, "lower_mark_eV": -11.4, "upper_mark_eV": -10.4}, "Bi 6p": {"electrons_per_atom": 3.9, "centre_eV": -3.0, "lower_mark_eV": -4.0, "upper_mark_eV": -1.3}}, "states_at_the_fermi_level_per_eV_per_atom": 0.53, "mean_states_per_eV_per_atom_in_ranges_from_the_fermi_level": {"−1.5 to 0 eV": 1.07, "−0.3 to 0 eV": 0.52, "0 to 0.3 eV": 0.66, "0 to 1.5 eV": 1.11}, "shares_at_the_fermi_level_percent": {"Y 4d": 61, "Co 3d": 21, "Bi 6p": 1, "the rest": 16}, "states_at_the_fermi_level_per_eV_per_atom_of_its_element": {"Y 4d": 0.48, "Co 3d": 0.4, "Bi 6s": 0.011, "Bi 6p": 0.14}}, "structure": {"cell": {"a": 9.475, "b": 9.584, "c": 9.963}, "sites": [["Y", "8l", 0, 0.1984, 0.2086], ["Y", "8m", 0.3068, 0, 0.3119], ["Y", "8n", 0.2877, 0.1815, 0], ["Co", "2a", 0, 0, 0], ["Co", "4g", 0, 0.3829, 0], ["Co", "4j", 0.5, 0, 0.1085], ["Bi", "2c", 0.5, 0.5, 0]], "relaxed_in": "r²SCAN", "starting_structure": "a calculated one from the Materials Project"}, "ground_state": {"method": "r²SCAN", "program": "our DFT code", "energy_above_hull_meV_per_atom": 0, "magnetic_order": "antiferromagnetic", "kind_of_order_is_decided_in_this_method": false}, "notes_on_the_results": {"notes": ["Within 1.5 eV of the Fermi level the density of states, per eV and atom and averaged over about 0.1 eV, is highest (1.63) at +1.15 eV. Within 1.5 eV of the Fermi level it is lowest (0.45) at −0.10 eV.", "The remaining notes are on the crystal's structure and ground state.", "The magnetic order is undecided, since the lowest states are too close to rank with confidence."]}, "run_times": {"this_property": ["Our DFT code, r²SCAN single point with density of states (36 atoms, 4×4×4 k-mesh, 7×7×7 k-mesh for the density of states, spin-polarised): 19 min on 16 vCPUs (AMD EPYC)."]}}